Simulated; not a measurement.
{"series": "Ions by the loss of PMe3 from MCp(CO)(PMe3), in the gas", "what_changes": "the central atom, M", "about": "These values are gathered from the members' own records, and the series may have further members that aren't given here. A pair of members is compared in the methods that have both. The methods disagree on it if two put it in opposite orders, each by more than any stated margin, and it's otherwise too close to tell if one is within that margin. Signs are counted likewise. A percentage is null where the mean size is within the margin. Agreement between methods doesn't show that they're right.", "quantities": [{"quantity": "the threshold at 0 K of dissociative ionisation, in eV", "methods_and_checks": ["A threshold is the least energy that an electron has to bring for the parts at rest, with no barrier or resonance calculated, and a negative one means that the step gives out energy. Single points in PySCF, in a triple-zeta basis with diffuse functions (quadruple zeta for CCSD(T)), on ωB97X-D3(BJ) structures, with a shared spin–orbit shift and, unless the value is vertical, zero-point energy. A member may never have been made. Each ion has the lowest form that any start reached. Other isomers weren't searched for, and may lie lower. The check that follows covers only the members that are marked as within it. On 16 measured thresholds of dissociative ionisation (of halomethanes, three hydrides and three carbonyls), ωB97M-V is off by a mean of 0.25 eV (2.1%), which passes the limit of 3% that was set beforehand, as do its trends."], "members": [{"member": "e⁻ + RhCp(CO)(PMe3) → RhCp(CO)⁺ + PMe3 + 2 e⁻", "ωB97M-V": 9.21, "PBE0-D3(BJ)": 9.41, "r²SCAN-D4": 9.53, "B2GP-PLYP-D3(BJ)": 9.79}, {"member": "e⁻ + IrCp(CO)(PMe3) → IrCp(CO)⁺ + PMe3 + 2 e⁻", "ωB97M-V": 9.96, "PBE0-D3(BJ)": 10.13, "r²SCAN-D4": 10.19, "B2GP-PLYP-D3(BJ)": 10.42}], "agreement": {"margin": 0.05, "all methods": {"on_each_member's_sign": {"agree": 2, "disagree": 0}, "on_each_pair's_order": {"agree": 1, "disagree": 0}}, "PBE0-D3(BJ) against ωB97M-V": {"on_each_member's_sign": {"agree": 2, "disagree": 0}, "on_each_pair's_order": {"agree": 1, "disagree": 0}, "mean_difference": 0.185, "mean_absolute_difference_as_percent_of_the_mean_size": 1.9, "mean_absolute_difference_in_changes_between_members_as_percent_of_their_mean_size": 4.0}, "r²SCAN-D4 against ωB97M-V": {"on_each_member's_sign": {"agree": 2, "disagree": 0}, "on_each_pair's_order": {"agree": 1, "disagree": 0}, "mean_difference": 0.275, "mean_absolute_difference_as_percent_of_the_mean_size": 2.9, "mean_absolute_difference_in_changes_between_members_as_percent_of_their_mean_size": 12.0}, "B2GP-PLYP-D3(BJ) against ωB97M-V": {"on_each_member's_sign": {"agree": 2, "disagree": 0}, "on_each_pair's_order": {"agree": 1, "disagree": 0}, "mean_difference": 0.52, "mean_absolute_difference_as_percent_of_the_mean_size": 5.4, "mean_absolute_difference_in_changes_between_members_as_percent_of_their_mean_size": 16.0}}}, {"quantity": "the threshold at 0 K of dissociative attachment, with the electron on what remains, in eV", "methods_and_checks": ["A threshold is the least energy that an electron has to bring for the parts at rest, with no barrier or resonance calculated, and a negative one means that the step gives out energy. Single points in PySCF, in a triple-zeta basis with diffuse functions (quadruple zeta for CCSD(T)), on ωB97X-D3(BJ) structures, with a shared spin–orbit shift and, unless the value is vertical, zero-point energy. A member may never have been made. Each ion has the lowest form that any start reached. Other isomers weren't searched for, and may lie lower. Thresholds of attachment aren't checked against measurements."], "members": [{"member": "e⁻ + RhCp(CO)(PMe3) → RhCp(CO)⁻ + PMe3", "ωB97M-V": 1.02, "PBE0-D3(BJ)": 1.14, "r²SCAN-D4": 1.08, "B2GP-PLYP-D3(BJ)": 1.26}, {"member": "e⁻ + IrCp(CO)(PMe3) → IrCp(CO)⁻ + PMe3", "ωB97M-V": 1.55, "PBE0-D3(BJ)": 1.63, "r²SCAN-D4": 1.5, "B2GP-PLYP-D3(BJ)": 1.72}], "agreement": {"margin": 0.05, "all methods": {"on_each_member's_sign": {"agree": 2, "disagree": 0}, "on_each_pair's_order": {"agree": 1, "disagree": 0}}, "PBE0-D3(BJ) against ωB97M-V": {"on_each_member's_sign": {"agree": 2, "disagree": 0}, "on_each_pair's_order": {"agree": 1, "disagree": 0}, "mean_difference": 0.1, "mean_absolute_difference_as_percent_of_the_mean_size": 7.8, "mean_absolute_difference_in_changes_between_members_as_percent_of_their_mean_size": 7.5}, "r²SCAN-D4 against ωB97M-V": {"on_each_member's_sign": {"agree": 2, "disagree": 0}, "on_each_pair's_order": {"agree": 1, "disagree": 0}, "mean_difference": 0.005, "mean_absolute_difference_as_percent_of_the_mean_size": 4.3, "mean_absolute_difference_in_changes_between_members_as_percent_of_their_mean_size": 20.8}, "B2GP-PLYP-D3(BJ) against ωB97M-V": {"on_each_member's_sign": {"agree": 2, "disagree": 0}, "on_each_pair's_order": {"agree": 1, "disagree": 0}, "mean_difference": 0.205, "mean_absolute_difference_as_percent_of_the_mean_size": 16.0, "mean_absolute_difference_in_changes_between_members_as_percent_of_their_mean_size": 13.2}}}]}